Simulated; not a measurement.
{"formula": "ZnSeO3", "space_group": "Pbca", "property": "surface energy and band edges", "of": {"face": "(0 0 1)", "termination": "O, with Zn at 0.32 Å beneath it as cut"}, "method": {"name": "r²SCAN on a slab, with HSE06 for the band edges that are marked so", "program": "dft", "known_error": "In our tests on ten faces, ionisation energies were on average 0.4 eV off in HSE06 and 0.8 in r²SCAN, and up to 1.1 and 1.7 too low (MgO), and seven faces' affinities 0.3 and 0.4 eV off on average, and up to 0.9 and 1.2; the surface energy is untested."}, "notes": ["The band edges are the crystal's own, and leave out the face's states in the gap.", "The cut breaks 5.4 Zn–O (1.97 Å) bonds per nm², for the two new faces together.", "The slab is bare and stoichiometric. A learned potential (PET-OMat) chose its cut and starting positions, from which r²SCAN relaxed it, with its middle held. A reconstruction may have been missed.", "The remaining notes are on the crystal's structure and ground state.", "The gap in r²SCAN is typically 20 to 30% too narrow, by our tests."], "caution": "The crystal's structure or ground state is in some doubt; see the notes after the results.", "values": {"surface_energy_J_per_m2": 0.44, "ionisation_energy_eV": 7.07, "electron_affinity_eV": 2.39, "ionisation_energy_hse06_eV": 7.74, "electron_affinity_hse06_eV": 1.95, "gap_at_face_eV": 4.29, "filled_surface_states_above_valence_top_eV": 0.23, "empty_surface_states_below_conduction_bottom_eV": 0.17, "tensile_surface_stress_averaged_over_directions_N_per_m": -0.3, "outer_atoms_move_out_from_slab_middle_A": {"O": -0.06}}, "structure": {"cell": {"a": 6.222, "b": 11.983, "c": 7.246}, "sites": [["Zn", "8c", 0.1344, 0.0953, 0.1083], ["Se", "8c", 0.1098, 0.1425, 0.5439], ["O", "8c", 0.0185, 0.5933, 0.153], ["O", "8c", 0.1585, 0.5654, 0.5292], ["O", "8c", 0.1996, 0.233, 0.9666]], "relaxed_in": "r²SCAN", "starting_structure": "a measured one from the Crystallography Open Database", "slab": {"atoms": 120, "thickness_A": 21.7, "surface_cell": {"a": 6.22, "b": 11.98, "gamma": 90.0}}}, "ground_state": {"method": "r²SCAN", "program": "dft", "energy_above_hull_meV_per_atom": 0, "magnetic_order": "none"}, "notes_on_the_results": {"notes": ["The remaining notes are on the crystal's structure and ground state.", "Only estimates put some other structures of this formula higher, so one may still be lower. They rest partly on a stored DFT result in the DFT code's r²SCAN+rVV10, shifted by a fit to the scale of the DFT code's r²SCAN, and partly on a structure that a learned potential relaxed, and DFT didn't."]}, "run_times": {"this_property": ["The learned potential PET-OMat, first guess at the structure, which DFT may not use (40 atoms): 13 s on 4 vCPUs (Intel Xeon).", "The learned potential PET-OMat, screening and relaxations of candidate slabs, 4 runs: from 71 s (at most 128 atoms, 1 face) to 17 min (at most 128 atoms, 12 faces) on 16 vCPUs, summing to 28 min.", "r²SCAN relaxation in a fixed cell (80 atoms, 6 k-points, cell with vacuum, 6 steps): 80 s on 16 vCPUs (AMD EPYC).", "r²SCAN single point, 2 runs: 63 s (40 atoms, 24 k-points) and 96 s (80 atoms, 6 k-points, cell with vacuum) on 4 vCPUs.", "r²SCAN relaxation in a fixed cell, 7 runs (cell with vacuum): from 11 s (40 atoms, 9 k-points, 5 steps) to 79 s (120 atoms, 6 k-points, 5 steps) on 16 vCPUs (AMD EPYC), summing to 5.2 min.", "r²SCAN single point, 8 runs (cell with vacuum): from 13 s (40 atoms, 12 k-points) to 60 s (120 atoms, 8 k-points) on 16 vCPUs (AMD EPYC), summing to 4.0 min.", "r²SCAN single point, 5 runs (40 atoms): from 30 s (4 k-points, cell with vacuum) to 47 s (12 k-points, cell with vacuum) on 4 vCPUs (AMD EPYC), summing to 3.0 min.", "r²SCAN single point with band energies, 4 runs (cell with vacuum): from 47 s (80 atoms, 12 k-points, bands at 16 k-points) to 4.0 min (120 atoms, 8 k-points, bands at 14 k-points) on 16 vCPUs, summing to 7.8 min.", "r²SCAN single point with band energies, 2 runs (40 atoms, bands at 1 k-point): 19 s (12 k-points) and 21 s (18 k-points) on 4 vCPUs (AMD EPYC).", "HSE06 single point with band energies (40 atoms, 12 k-points, bands at 4 k-points): 55 s on 16 vCPUs (AMD EPYC).", "HSE06 single point, 4 runs (4 k-points, cell with vacuum): from 25 s (40 atoms) to 2.6 min (80 atoms) on 16 vCPUs (AMD EPYC), summing to 5.8 min.", "Together these used 15 vCPU-hours.", "These runs were for 4 cuts of its faces together."]}}